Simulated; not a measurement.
{"formula": "CaAu2Sn", "space_group": "P6_3/mmc", "property": "electric field gradients and quadrupole couplings", "method": {"name": "r²SCAN", "program": "dft", "known_error": "These runs use's own PAW data, which differ from the ground state's."}, "notes": ["The gradients are for atoms at rest. Vzz is the tensor's principal value of largest size. A coupling is the size of eQVzz/h, for the isotope's tabulated quadrupole moment Q (Stone, IAEA, INDC(NDS)-0833, 2021).", "Spin–orbit coupling is left out, which can move the gradients at and beside Au and Sn. In our tests it moved some heavy elements' by next to nothing, and Bi's in Bi₂Se₃ by over half."], "caution": "Some of these results are doubtful; see the notes after them.", "structure": {"cell": {"a": 4.731, "c": 9.275}, "sites": [["Ca", "2c", "1/3", "2/3", 0.25], ["Au", "4f", "1/3", "2/3", 0.594], ["Sn", "2a", 0, 0, 0]], "relaxed_in": "r²SCAN", "starting_structure": "a calculated one from the Alexandria database"}, "values": {"sites": {"Ca": {"Vzz_1e21_V_per_m2": -0.24, "asymmetry": 0.0, "isotope": "43Ca", "quadrupole_coupling_size_MHz": 0.232, "highest_NQR_line_MHz": 0.05}, "Au": {"Vzz_1e21_V_per_m2": -2.45, "asymmetry": 0.0, "Vzz_axis": "along c (along its bonds to Au and Ca)", "isotope": "197Au", "quadrupole_coupling_size_MHz": 32.4, "highest_NQR_line_MHz": 16.2}, "Sn": {"Vzz_1e21_V_per_m2": 9.06, "asymmetry": 0.0}}}, "ground_state": {"method": "r²SCAN", "program": "dft", "energy_above_hull_meV_per_atom": 20, "magnetic_order": "none"}, "notes_on_the_results": {"notes": ["At Au, a coarser mesh of k-points changes the gradient by 13%.", "By Löwdin's projections in the DFT code, Au's d orbitals hold 9.68 electrons, and dxy + dx²−y² − (dxz + dyz)/2 − dz² is −0.03, with z along the axis of Vzz. These counts move charge from anions to cations, so they compare only between sites with like neighbours, and to about 0.03 electron. A positive imbalance makes Vzz more positive, but uneven p orbitals, which aren't counted, often outweigh it.", "The gradient at Au is less sure than the known error says. Those of linear gold(I) were 11 to 38% too small, and those of square-planar gold(III) up to 1.9 mm/s off, most of all where the measured one is near zero.", "At Ca and Sn, a coarser mesh of k-points may change the gradient by up to a quarter, or by 0.04 × 10²¹ V/m² where it is small.", "The remaining notes are on the crystal's structure and ground state.", "Learned potentials relaxed some other structures of this formula and put them higher, and DFT didn't calculate them, so one may still be lower."]}, "run_times": {"this_property": ["r²SCAN single point with electric field gradients (8 atoms, 2,601 k-points): 2.0 min on 4 vCPUs (Intel Xeon).", "r²SCAN single point with electric field gradients on a coarser k-mesh as a check (8 atoms, 1,372 k-points): 53 s on 4 vCPUs (Intel Xeon).", "r²SCAN single point (8 atoms, 726 k-points): 24 s on 4 vCPUs (AMD EPYC).", "Together these used 13 vCPU-minutes."]}}